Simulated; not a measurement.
{"subject": "a clean grain boundary", "material": "Ir (fcc)", "boundary": "Σ49 (9-14)[11-2] symmetric tilt boundary", "method": "Plane-wave PAW DFT in our DFT code, at 0 K, without vibrations or spin–orbit coupling. The cell is a periodic bicrystal of 130 atoms, with two equivalent boundaries about 13 Å apart. r²SCAN relaxed its atoms (to 0.01 eV/Å, from a shaken start in place of the program's test for saddles) and its third vector, with the other two held at r²SCAN's bulk lattice. The boundary's energy is the bicrystal's excess over the perfect crystal, on the same k-points in the plane. The work of separation is the energy to part one boundary into two faces in the same repeat, so it has no plastic work and no larger reconstruction. The faces are as the cut leaves them, and may keep part of the boundary. r²SCAN relaxed the faces on a coarser mesh, and their energy is on the bicrystal's. The values in PBEsol and RPBE are single points on r²SCAN's structures, scaled evenly to each method's own bulk volume. The bicrystal's mesh has 46 k-points, a Gaussian smearing of 0.15 eV is extrapolated to none, and the smooth cutoff's middle is 570 eV in r²SCAN, 450 eV in PBEsol and 450 eV in RPBE. The search for lower electronic states was on for these energies.", "search": "Potentials only proposed the structures. 1,157 trials, many with annealing, varied the grains' slide and the boundary's number of atoms, in one coincidence cell alone. Most ran on the learned potential NEP89, and the learned potential PET-MAD ranked the best. The first two searches, which were independent, ended on the same energy. r²SCAN relaxed 3 candidates, and this is the lowest that ended soundly, or the simplest within 0.003 J/m² plus 0.7% of it. The cut is the weakest that the potential found among 113 flat and wavy ones, with the two weakest compared in r²SCAN.", "lab_check": "This sort missed its lab check, of clean boundaries in metals. The median of three of our higher-energy boundaries stood for a polycrystal. The energies were measured hot, and ours are at 0 K. Works of separation are unchecked.", "our_tests": "These are of samples from all our crystals. Of 62 boundaries searched again, about three times as long and from other seeds, 4 fell by 3 to 5% in energy and no other by over 1%. In 30, grains 1.7 times as thick changed the energy by 1.3% on average (at most 6.5%), and the excess volume by 0.03 Å (10% of its mean). Relaxing 13 again, with no symmetry and the program's own tolerances and test for saddles, left 12 within 0.5%, while one grain of the other transformed. On six, VASP's r²SCAN was within 3% of our DFT code's in the work of separation, and in the energy within 4%, or 0.003 J/m² for a twin of 0.02.", "doubts": ["Some of these results are doubtful; see the notes after them."], "geometry": {"relation": "The upper grain is the lower one turned by 180° about the boundary's normal.", "disorientation_deg": 43.6, "lower_grain's_directions": {"x": "[11-2]", "y": "[-1 11 5]"}, "r²SCAN_lattice_constants_A": [3.845, 3.845, 3.845], "in_series": ["symmetric tilt about [11-2], at 88.8° (the tilt angle, which is 0° on (1-10))"]}, "boundary_energy_J_m2": {"r²SCAN": 1.928, "PBEsol": 2.1, "RPBE": 1.759}, "work_of_separation_J_m2": {"r²SCAN": 4.68, "PBEsol": 4.94, "RPBE": 3.79}, "agreement": "The methods agree on the sign of the boundary's energy, and span 18% of r²SCAN's value. The methods agree on the sign of the work of separation, and span 25% of r²SCAN's value.", "r²SCAN_form": {"about": "A bond joins atoms within 3.28 Å. An atom is disturbed if its nearest shells, of twelve or more atoms, lie, as a root mean square, over a tenth of the shortest bond from their places in either grain. A hole's radius is the distance from its middle to the nearest nucleus. Counts are for one boundary.", "excess_volume_A3_per_A2": 0.42, "repeat_in_coincidence_cells": 1, "repeat's_area_A2": 73.2, "the_boundary's_plane_is": "no mirror or glide plane", "disturbed_atoms_per_nm2": 31.4, "net_bonds_missing_per_nm2": 23.2, "bonds_cut_in_separation_per_nm2": 36.9, "shortest_distances_A": {"bicrystal": {"Ir–Ir": 2.36}, "bulk": {"Ir–Ir": 2.72}}, "roomiest_hole's_radius_A": {"bicrystal": 2.3, "bulk": 1.92}}, "r²SCAN_sites": {"about": "The 12 most disturbed of the boundary's unlike sites, and then the bulk's.", "columns": ["element", "height_over_the_boundary_A", "in_each_repeat", "bonds", "shortest_bond_A", "mean_bond_A", "voronoi_volume_A3", "bader_charge_e"], "rows": [["Ir", -0.09, 1, 11, 2.68, 2.78, 16.2, -0.05], ["Ir", -0.03, 1, 9, 2.51, 2.61, 14.5, -0.08], ["Ir", -0.08, 1, 11, 2.63, 2.73, 15.2, -0.05], ["Ir", 0.23, 1, 11, 2.72, 2.88, 17.7, 0.02], ["Ir", 0.11, 1, 13, 2.74, 2.9, 17.0, 0.0], ["Ir", -1.27, 1, 10, 2.43, 2.68, 14.9, -0.02], ["Ir", -1.25, 1, 10, 2.36, 2.65, 14.2, -0.03], ["Ir", -0.82, 1, 9, 2.65, 2.69, 17.0, 0.03], ["Ir", 1.61, 1, 9, 2.51, 2.69, 16.2, 0.0], ["Ir", 1.24, 1, 10, 2.59, 2.69, 15.5, 0.0], ["Ir", -1.45, 1, 11, 2.65, 2.8, 16.4, -0.02], ["Ir", 1.15, 1, 10, 2.43, 2.66, 14.7, -0.01], ["Ir", "bulk", null, 12, 2.72, 2.72, 14.2, 0.0]]}, "r²SCAN_other_forms": [{"repeat_in_coincidence_cells": 1, "boundary_energy_J_m2": 1.944, "excess_volume_A3_per_A2": 0.44}, {"repeat_in_coincidence_cells": 1, "boundary_energy_J_m2": 1.945, "excess_volume_A3_per_A2": 0.43}], "r²SCAN_structure": {"about": "The relaxed bicrystal, in Cartesian Å. One boundary lies at z = 13.05, and the other at about 0.", "cell": [[4.709, 0.0, 0.0], [-1.57, 15.539, 0.0], [0.0, 0.0, 26.093]], "atoms": ["Ir 2.37 1.50 0.11", "Ir 3.14 7.54 0.23", "Ir 1.53 4.00 1.10", "Ir 2.33 10.05 1.15", "Ir 0.00 0.62 1.24", "Ir 0.75 6.61 1.30", "Ir 1.50 12.55 1.61", "Ir 3.88 3.06 1.83", "Ir -0.04 9.10 1.91", "Ir 0.73 15.16 2.21", "Ir 3.10 5.66 2.35", "Ir -0.85 11.68 2.50", "Ir 1.52 2.11 2.84", "Ir 2.29 8.15 2.93", "Ir 3.11 14.19 3.12", "Ir 0.71 4.71 3.43", "Ir 1.49 10.69 3.55", "Ir 3.87 1.17 3.78", "Ir -0.06 7.20 3.91", "Ir 0.72 13.23 4.08", "Ir 3.09 3.75 4.35", "Ir -0.84 9.74 4.48", "Ir 1.51 0.23 4.73", "Ir 2.29 6.28 4.91", "Ir 3.07 12.30 5.06", "Ir 0.72 2.77 5.30", "Ir 1.52 8.79 5.46", "Ir 2.30 14.81 5.67", "Ir -0.07 5.32 5.94", "Ir 0.72 11.34 6.05", "Ir 3.07 1.84 6.29", "Ir 3.87 7.85 6.44", "Ir -0.05 13.85 6.64", "Ir 2.30 4.35 6.86", "Ir 3.09 10.37 6.98", "Ir 0.72 0.88 7.24", "Ir 1.52 6.90 7.43", "Ir 2.30 12.91 7.60", "Ir -0.04 3.41 7.84", "Ir 0.75 9.42 7.98", "Ir 1.52 15.45 8.16", "Ir 3.86 5.94 8.44", "Ir -0.07 11.94 8.57", "Ir 2.30 2.46 8.81", "Ir 3.09 8.48 9.00", "Ir -0.84 14.52 9.17", "Ir 1.53 5.01 9.37", "Ir 2.33 10.97 9.52", "Ir -0.05 1.49 9.77", "Ir 0.75 7.55 9.94", "Ir 1.52 13.58 10.06", "Ir 3.86 4.05 10.39", "Ir -0.05 10.00 10.52", "Ir 2.33 0.54 10.68", "Ir 3.08 6.61 11.00", "Ir -0.86 12.61 11.09", "Ir 1.52 3.13 11.36", "Ir 2.26 9.05 11.60", "Ir 3.00 15.06 11.70", "Ir 0.68 5.71 11.77", "Ir 1.42 11.70 11.79", "Ir 3.84 2.13 12.22", "Ir 3.13 4.65 12.96", "Ir -0.78 10.64 12.97", "Ir 1.47 1.10 13.01", "Ir 0.77 14.04 13.16", "Ir 0.00 8.00 13.28", "Ir 1.61 11.54 14.14", "Ir 0.81 5.48 14.19", "Ir 3.14 14.92 14.29", "Ir 2.39 8.93 14.34", "Ir 1.64 2.99 14.65", "Ir -0.74 12.47 14.88", "Ir 3.18 6.44 14.95", "Ir 2.41 0.38 15.25", "Ir 0.04 9.87 15.39", "Ir 3.99 3.86 15.55", "Ir 1.62 13.43 15.89", "Ir 0.85 7.39 15.98", "Ir 0.03 1.35 16.17", "Ir 2.43 10.83 16.47", "Ir 1.65 4.85 16.60", "Ir -0.73 14.37 16.83", "Ir 3.20 8.34 16.96", "Ir 2.42 2.31 17.13", "Ir 0.05 11.78 17.40", "Ir 3.97 5.80 17.52", "Ir 1.63 15.31 17.78", "Ir 0.85 9.26 17.95", "Ir 0.07 3.24 18.11", "Ir 2.42 12.77 18.34", "Ir 1.62 6.75 18.51", "Ir 0.83 0.73 18.72", "Ir 3.21 10.22 18.98", "Ir 2.42 4.20 19.10", "Ir 0.06 13.70 19.34", "Ir -0.73 7.68 19.49", "Ir 3.19 1.69 19.69", "Ir 0.84 11.19 19.90", "Ir 0.05 5.17 20.03", "Ir 2.42 14.66 20.29", "Ir 1.62 8.64 20.48", "Ir 0.84 2.63 20.65", "Ir 3.18 12.13 20.89", "Ir 2.39 6.12 21.03", "Ir 1.62 0.08 21.20", "Ir -0.72 9.60 21.49", "Ir 3.21 3.60 21.61", "Ir 0.84 13.07 21.86", "Ir 0.05 7.06 22.04", "Ir 3.98 1.01 22.22", "Ir 1.61 10.52 22.42", "Ir 0.81 4.57 22.56", "Ir 3.19 14.05 22.82", "Ir 2.39 7.98 22.99", "Ir 1.62 1.96 23.10", "Ir -0.72 11.49 23.44", "Ir 3.19 5.54 23.57", "Ir 0.81 15.00 23.73", "Ir 0.06 8.93 24.05", "Ir 4.00 2.93 24.14", "Ir 1.62 12.41 24.41", "Ir 0.88 6.49 24.65", "Ir 0.14 0.48 24.75", "Ir 2.46 9.82 24.82", "Ir 1.72 3.84 24.84", "Ir -0.70 13.41 25.27", "Ir 0.01 10.89 26.00", "Ir 3.92 4.90 26.01", "Ir 1.67 14.44 26.06"]}, "notes_on_the_results": {"doubts": ["With all its atoms free, the cleaved cell's thin grains or its second boundary changed, and r²SCAN's work of separation was 4.66 J/m². So the half of it around that boundary was held, which can leave the work a few per cent high.", "On the final mesh the cleaved cell has a force of 0.3 eV/Å left, counting its held atoms."]}, "run_times": ["search for the boundary's low forms, on the learned potential NEP89 (in LAMMPS) and the learned potential PET-MAD, 2 runs: 482 to 524 s each on 16 vCPUs (AMD EPYC, Intel Xeon).", "r²SCAN relaxation of the bulk, in our DFT code (1 atoms): 14 s on 16 vCPUs (AMD EPYC).", "r²SCAN relaxation of one form of the boundary, with single points of it and of the perfect crystal, in our DFT code, 3 runs (130 atoms): 601 to 1,784 s each on 32 vCPUs (AMD EPYC, Intel Xeon).", "r²SCAN single points of the bicrystal and the perfect crystal, in our DFT code, 3 runs (130 atoms): 1,248 to 2,280 s each on 32 vCPUs (AMD EPYC).", "search for the weakest cut, on the learned potential PET-MAD, 2 runs (130 atoms): 187 to 200 s each on 16 vCPUs (AMD EPYC).", "r²SCAN relaxation and single point of the cleaved cell, in our DFT code, 4 runs (130 atoms): 1,718 to 4,372 s each on 32 vCPUs (AMD EPYC, Intel Xeon).", "PBEsol relaxation of the bulk, in our DFT code (1 atoms): 16 s on 16 vCPUs (AMD EPYC).", "PBEsol single points of the bicrystal and the perfect crystal, in our DFT code (130 atoms): 384 s on 32 vCPUs (AMD EPYC).", "PBEsol single point of the cleaved cell, in our DFT code (130 atoms): 563 s on 32 vCPUs (AMD EPYC).", "RPBE relaxation of the bulk, in our DFT code (1 atoms): 12 s on 16 vCPUs (AMD EPYC).", "RPBE single points of the bicrystal and the perfect crystal, in our DFT code (130 atoms): 595 s on 32 vCPUs (AMD EPYC).", "RPBE single point of the cleaved cell, in our DFT code (130 atoms): 612 s on 32 vCPUs (AMD EPYC)."]}